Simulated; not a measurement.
{"material": "amorphous SiO₂/largely crystalline HfO₂ with an oxide layer of Mo", "family": "dipole layers between amorphous silica and largely crystalline hafnia", "design": {"dopant": "Mo", "codopant": null, "share": 50}, "added_cations_1e14_per_cm2": {"Mo": 7.26}, "method": "Learned potentials made this structure. NEP89 quenched the two films, and PET-MAD relaxed them, and then, with every mass set to 25 u, melted the middle of the stack at 5000 K, held it at 3200 K for 4.5 ps, cooled it to 1400 K in 9 ps and then to 100 K, and relaxed it. r²SCAN at 500 eV (PAW, Γ point, dipole correction) then relaxed it for up to 12 steps, towards 0.12 eV/Å. Atoms tagged 0 stayed where the potentials put them, and those tagged 2 moved as one body. The undoped stacks' and crystalline oxides' values were calculated beforehand in the DFT code, with the same PAW files. A threshold shift is the vacuum step of a blank, which is the same stack with a layer of HfO₂, less this stack's.", "check_against_measurements": "This method missed its check: for six elements, differences between mean shifts were 0.32 V off, where 0.25 was allowed and predicting no change gives 0.44. That supports a large change's direction, and not its size. The other quantities are unchecked. No measured shift was compared for Mo.", "limits": "There is no silicon channel, gate metal or fixed charge, and the layer was put at the interface by hand. The potentials have no explicit long-range electrostatics. PET-MAD's energies favour large dipoles more than r²SCAN's do, so it probably exaggerates differences between layers. The slab's free faces can set its gap. The melt's height is fixed by an assumed volume for each oxide, which the added thickness mostly repeats.", "note": "This is one small glass. Its step scatters from glass to glass by 0.6 to 1.2 V, depending on the layer, so only the mean of many is a prediction. A state's shares are as the DFT code divides it among the atoms, and another division would give other shares.", "zero_of_the_shifts": "The blank only adds HfO₂ to HfO₂, which should shift nothing, yet its vacuum step lies 0.26 ± 0.05 V from that of the stack with no layer, for an unknown cause. So the zero of these shifts is unsure by about that much, and those from the blank were mostly more negative than the measured ones. This layer's mean shift is negative from the blank and positive from the stack with no layer, so the calculation doesn't show which way it moves a threshold.", "threshold_shift_of_all_cells_V": {"mean": -0.252, "standard_error": 0.083, "cells": 124, "mean_from_the_stack_with_no_layer": 0.008}, "r2SCAN": {"vacuum_step_hafnia_less_silica_eV": -2.309, "slab_gap_eV": 1.926, "highest_filled_state_shares": {"Si": 0.04, "O": 0.96, "Hf": 0.0, "Mo": 0.0}, "lowest_empty_state_shares": {"Si": 0.0, "O": 0.39, "Hf": 0.05, "Mo": 0.56}, "threshold_shift_V": 0.769, "largest_force_left_eV_per_angstrom": 0.113, "dopants": {"Mo": {"effective_coordination_number": 4.12, "oxygen_bond_angstrom": 1.79, "share_of_its_oxygens_on_Si": 0.18, "share_of_its_oxygens_on_Hf": 0.55}}, "Si_O_Si_bridges": 43, "oxygens_on_one_Si": 10, "O_O_bonds": 0}, "structure_from_the_learned_potentials": {"cell_angstrom": [10.5, 10.5, 31.0], "elements": "Si O Si O O O O Si Si Si O Si Si O O O O O Si O O O Si Si O O Si O O Si Si O Si O O O O O Si O O Si O O O O O Si Si O O O O Si Si O O O O O O Si Si O O O O Si O Si O O O Hf Hf O Hf Hf O Hf Hf O O O O O O O O O Hf Hf Hf O O O O O O O Hf Hf Hf Hf O O O O Hf O O O Hf O O Hf O O O O O Hf O O O O O Hf O O O O Hf O Hf Hf Hf Hf O O O O O Hf Mo O Mo O O Mo O Mo Mo O O O Mo O O O Mo O O O O O O O O O O Mo O O O O", "tags": "11111001000011011001110101010110000100111000010100101100000111001011101122211121121121111122211112121112121211111212221211212212111211111211122111111111111111111111111111111111", "positions_angstrom": [[6.022, 6.694, 9.447], [8.6, 8.823, 11.972], [0.958, 3.748, 10.496], [2.404, 10.018, 13.288], [6.922, 0.699, 9.374], [4.228, 0.771, 6.052], [3.615, 0.023, 8.406], [0.921, 6.723, 9.929], [8.544, 1.323, 6.168], [1.654, 8.799, 6.672], [7.317, 7.693, 6.149], [6.32, 3.353, 6.204], [8.773, 5.285, 13.205], [7.255, 3.272, 9.932], [10.498, 6.438, 8.593], [4.829, 7.559, 8.674], [7.889, 4.358, 12.242], [3.289, 8.769, 6.503], [4.272, 9.977, 7.021], [6.379, 7.394, 10.882], [5.918, 2.944, 14.876], [9.373, 6.368, 12.218], [1.027, 1.058, 5.883], [6.217, 2.167, 9.246], [3.034, 5.487, 8.069], [4.674, 2.23, 9.915], [7.544, 6.204, 6.791], [0.196, 8.216, 13.489], [8.376, 9.32, 8.032], [4.016, 10.305, 12.975], [8.312, 3.202, 11.16], [3.107, 3.1, 7.178], [0.102, 6.146, 7.013], [7.594, 2.522, 5.619], [7.888, 10.376, 5.752], [3.747, 4.233, 13.914], [9.104, 5.886, 6.484], [1.35, 9.315, 8.214], [3.312, 1.87, 10.784], [9.35, 0.174, 10.288], [9.929, 3.265, 10.842], [2.081, 4.222, 7.713], [1.308, 1.248, 7.489], [0.946, 4.78, 6.706], [2.177, 1.953, 5.105], [2.303, 3.115, 11.218], [8.712, 1.345, 7.812], [5.425, 7.696, 12.18], [7.343, 9.203, 6.752], [6.665, 4.953, 6.211], [3.924, 1.165, 12.126], [1.139, 9.95, 5.625], [4.712, 9.147, 12.07], [3.727, 6.43, 9.128], [8.544, 0.18, 8.936], [5.803, 9.532, 7.144], [6.145, 2.661, 7.682], [0.892, 7.412, 6.363], [7.179, 6.339, 8.37], [9.988, 4.41, 13.863], [1.25, 3.572, 8.923], [9.848, 7.87, 12.072], [2.012, 0.276, 8.6], [4.918, 3.121, 5.367], [0.962, 5.339, 10.748], [10.025, 1.533, 5.523], [2.135, 0.924, 10.076], [6.701, 6.798, 14.903], [2.484, 7.175, 9.819], [3.613, 2.255, 5.878], [4.922, 5.512, 9.83], [6.212, 7.627, 13.593], [2.054, 9.569, 24.046], [9.06, 7.897, 25.177], [0.321, 5.461, 23.568], [3.716, 5.024, 17.792], [9.05, 2.532, 22.991], [7.21, 0.124, 20.93], [9.07, 4.471, 24.074], [3.822, 4.67, 19.741], [5.593, 7.151, 20.839], [7.311, 6.652, 25.304], [3.807, 6.925, 19.438], [7.374, 1.052, 22.804], [5.558, 1.505, 24.751], [1.453, 9.009, 21.194], [4.826, 0.368, 17.668], [6.099, 1.925, 20.853], [3.338, 2.412, 16.381], [1.825, 4.953, 20.084], [3.801, 0.17, 24.583], [7.302, 0.169, 24.595], [5.558, 7.906, 25.17], [3.821, 1.212, 22.803], [7.331, 3.619, 22.373], [7.798, 0.092, 19.036], [1.523, 1.906, 20.954], [3.813, 9.092, 25.887], [1.486, 7.89, 16.17], [9.061, 1.501, 24.767], [0.587, 9.256, 17.454], [0.379, 0.137, 21.029], [2.983, 6.996, 17.411], [3.821, 5.464, 23.567], [5.802, 4.881, 20.13], [2.06, 1.505, 24.749], [7.364, 6.434, 21.606], [2.049, 6.998, 23.37], [7.304, 3.527, 20.189], [3.821, 3.646, 22.274], [9.07, 1.812, 20.882], [8.034, 5.748, 17.309], [2.161, 2.52, 22.913], [5.571, 4.478, 24.064], [7.834, 2.582, 18.405], [0.3, 0.167, 24.594], [5.551, 6.998, 23.364], [3.81, 6.65, 25.307], [6.85, 0.753, 16.292], [0.306, 9.087, 25.895], [2.103, 0.337, 17.969], [5.533, 9.589, 16.064], [7.3, 9.09, 25.895], [1.591, 5.779, 13.137], [2.07, 4.475, 24.065], [0.311, 6.646, 25.313], [0.359, 4.954, 16.685], [7.326, 5.462, 23.566], [0.296, 3.615, 22.414], [6.541, 7.536, 18.936], [7.948, 1.855, 11.939], [5.56, 9.57, 24.035], [4.355, 4.275, 15.921], [6.015, 9.062, 21.099], [0.332, 3.581, 20.273], [9.089, 7.478, 21.369], [5.488, 2.509, 22.897], [2.057, 7.901, 25.175], [5.631, 5.732, 15.434], [9.056, 4.43, 20.275], [0.189, 1.064, 22.84], [9.064, 6.994, 23.369], [9.054, 9.565, 24.049], [2.024, 7.161, 20.752], [6.844, 2.511, 16.268], [9.017, 9.49, 21.333], [1.561, 8.882, 14.452], [0.281, 6.388, 21.595], [9.285, 8.45, 17.164], [3.449, 1.457, 17.852], [10.385, 10.356, 19.123], [10.265, 3.797, 15.585], [8.676, 0.2, 12.393], [9.138, 7.129, 19.402], [3.059, 7.839, 14.229], [3.58, 2.637, 19.209], [8.054, 7.306, 17.964], [3.795, 6.198, 21.61], [1.016, 10.152, 15.579], [8.034, 5.993, 14.458], [9.156, 1.235, 18.405], [6.883, 7.993, 16.042], [4.688, 10.303, 14.46], [2.96, 5.783, 15.644], [1.526, 7.812, 18.706], [0.862, 2.534, 15.502], [0.006, 2.508, 18.603], [5.691, 3.342, 17.362], [8.52, 3.172, 15.915], [0.308, 7.933, 10.797], [7.561, 10.457, 13.676], [3.151, 5.914, 13.694], [4.198, 8.387, 16.841], [9.484, 0.671, 16.844], [10.172, 0.486, 13.133], [4.26, 6.542, 12.305]]}, "structure_after_r2SCAN": {"cell_angstrom": [10.5, 10.5, 31.0], "elements": "Si O Si O O O O Si Si Si O Si Si O O O O O Si O O O Si Si O O Si O O Si Si O Si O O O O O Si O O Si O O O O O Si Si O O O O Si Si O O O O O O Si Si O O O O Si O Si O O O Hf Hf O Hf Hf O Hf Hf O O O O O O O O O Hf Hf Hf O O O O O O O Hf Hf Hf Hf O O O O Hf O O O Hf O O Hf O O O O O Hf O O O O O Hf O O O O Hf O Hf Hf Hf Hf O O O O O Hf Mo O Mo O O Mo O Mo Mo O O O Mo O O O Mo O O O O O O O O O O Mo O O O O", "tags": "11111001000011011001110101010110000100111000010100101100000111001011101122211121121121111122211112121112121211111212221211212212111211111211122111111111111111111111111111111111", "positions_angstrom": [[6.039, 6.686, 9.448], [8.649, 8.782, 12.002], [0.968, 3.726, 10.486], [2.504, 9.91, 13.184], [6.927, 0.69, 9.377], [4.228, 0.771, 6.052], [3.615, 0.023, 8.406], [0.938, 6.706, 9.914], [8.544, 1.323, 6.168], [1.654, 8.799, 6.672], [7.317, 7.693, 6.149], [6.32, 3.353, 6.204], [8.884, 5.232, 13.132], [7.272, 3.237, 9.943], [10.498, 6.438, 8.593], [4.84, 7.568, 8.714], [7.938, 4.308, 12.241], [3.289, 8.769, 6.503], [4.272, 9.977, 7.021], [6.489, 7.366, 10.867], [6.217, 2.919, 14.736], [9.416, 6.333, 12.135], [1.027, 1.058, 5.883], [6.222, 2.157, 9.236], [3.034, 5.487, 8.069], [4.681, 2.227, 9.893], [7.544, 6.204, 6.791], [0.29, 8.106, 13.448], [8.376, 9.32, 8.032], [4.101, 10.288, 12.912], [8.337, 3.148, 11.155], [3.107, 3.1, 7.178], [0.102, 6.146, 7.013], [7.594, 2.522, 5.619], [7.888, 10.376, 5.752], [3.982, 4.13, 13.792], [9.104, 5.886, 6.484], [1.35, 9.315, 8.214], [3.327, 1.869, 10.762], [9.338, 0.155, 10.301], [9.951, 3.213, 10.838], [2.081, 4.222, 7.713], [1.308, 1.248, 7.489], [0.946, 4.78, 6.706], [2.177, 1.953, 5.105], [2.324, 3.114, 11.213], [8.712, 1.345, 7.812], [5.553, 7.688, 12.161], [7.343, 9.203, 6.752], [6.665, 4.953, 6.211], [3.966, 1.157, 12.096], [1.139, 9.95, 5.625], [4.839, 9.134, 12.035], [3.75, 6.414, 9.13], [8.544, 0.18, 8.936], [5.803, 9.532, 7.144], [6.145, 2.661, 7.682], [0.892, 7.412, 6.363], [7.179, 6.339, 8.37], [10.122, 4.366, 13.757], [1.264, 3.552, 8.919], [9.905, 7.837, 12.045], [2.012, 0.276, 8.6], [4.918, 3.121, 5.367], [0.945, 5.317, 10.725], [10.025, 1.533, 5.523], [2.14, 0.92, 10.08], [6.859, 6.737, 14.863], [2.509, 7.14, 9.847], [3.613, 2.255, 5.878], [4.951, 5.493, 9.816], [6.297, 7.642, 13.62], [2.252, 9.328, 23.908], [9.258, 7.656, 25.038], [0.518, 5.22, 23.43], [3.903, 4.872, 17.652], [9.247, 2.289, 22.852], [7.418, -0.102, 20.781], [9.267, 4.23, 23.935], [4.023, 4.482, 19.582], [5.799, 6.932, 20.703], [7.508, 6.411, 25.166], [4.044, 6.752, 19.305], [7.568, 0.816, 22.671], [5.756, 1.264, 24.612], [1.616, 8.785, 21.067], [5.063, 0.161, 17.573], [6.305, 1.697, 20.724], [3.642, 2.232, 16.269], [2.02, 4.756, 19.928], [3.999, -0.071, 24.445], [7.5, -0.072, 24.456], [5.755, 7.665, 25.031], [4.015, 0.963, 22.664], [7.527, 3.39, 22.246], [8.019, -0.137, 18.896], [1.709, 1.687, 20.808], [4.01, 8.851, 25.748], [1.718, 7.75, 16.066], [9.258, 1.26, 24.628], [0.821, 9.107, 17.335], [0.559, -0.091, 20.893], [3.249, 6.88, 17.264], [4.018, 5.223, 23.428], [5.999, 4.668, 20.007], [2.257, 1.264, 24.61], [7.577, 6.207, 21.47], [2.247, 6.757, 23.231], [7.498, 3.32, 20.073], [4.016, 3.403, 22.154], [9.26, 1.608, 20.78], [8.264, 5.602, 17.18], [2.354, 2.277, 22.769], [5.768, 4.237, 23.925], [8.017, 2.382, 18.306], [0.497, -0.074, 24.455], [5.748, 6.756, 23.226], [4.008, 6.409, 25.169], [7.006, 0.714, 16.207], [0.503, 8.846, 25.756], [2.334, 0.185, 17.842], [5.774, 9.514, 15.876], [7.497, 8.849, 25.756], [1.772, 5.642, 13.036], [2.267, 4.234, 23.926], [0.508, 6.405, 25.175], [0.573, 4.928, 16.565], [7.523, 5.221, 23.428], [0.493, 3.389, 22.279], [6.774, 7.313, 18.841], [7.986, 1.815, 11.973], [5.757, 9.329, 23.896], [4.565, 4.149, 15.783], [6.23, 8.847, 20.983], [0.533, 3.379, 20.134], [9.292, 7.262, 21.235], [5.681, 2.262, 22.753], [2.254, 7.66, 25.036], [5.806, 5.665, 15.401], [9.254, 4.213, 20.131], [0.404, 0.839, 22.712], [9.261, 6.753, 23.23], [9.252, 9.324, 23.91], [2.218, 6.938, 20.588], [7.102, 2.467, 16.146], [9.217, 9.284, 21.201], [1.716, 8.746, 14.347], [0.474, 6.157, 21.46], [9.537, 8.283, 17.061], [3.704, 1.274, 17.738], [10.592, 10.204, 18.981], [10.515, 3.762, 15.461], [8.72, 0.161, 12.401], [9.384, 6.955, 19.276], [3.214, 7.722, 14.103], [3.827, 2.456, 19.098], [8.283, 7.154, 17.844], [3.986, 5.966, 21.462], [1.2, 10.014, 15.491], [8.182, 5.946, 14.397], [9.345, 1.051, 18.251], [7.127, 7.896, 16.009], [4.769, 10.303, 14.397], [3.162, 5.653, 15.521], [1.775, 7.648, 18.587], [1.185, 2.567, 15.343], [0.185, 2.336, 18.461], [5.95, 3.288, 17.236], [8.827, 3.055, 15.894], [0.346, 7.936, 10.768], [7.642, 10.376, 13.726], [3.333, 5.8, 13.584], [4.459, 8.262, 16.644], [9.658, 0.502, 16.684], [10.233, 0.446, 13.092], [4.435, 6.491, 12.24]]}, "run_times": ["melt and quench of 2 cells with the learned potential PET-MAD, 64 runs (176 atoms): 2,245 to 7,920 s each on 4 vCPUs (AMD EPYC, Intel Xeon).", "r²SCAN relaxation, 128 runs (176 atoms): 134 to 1,519 s each on 16 vCPUs (AMD EPYC, Intel Xeon).", "HSE06 single point, 4 runs (176 atoms): 613 to 1,022 s each on 16 vCPUs (AMD EPYC, Intel Xeon)."]}